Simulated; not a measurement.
{"formula": "Na3TiF6", "space_group": "P2_1/c", "property": "magnetic ordering temperature, exchange couplings and magnons", "method": {"name": "r²SCAN+U (U = 1.4 eV on Ti) fit to collinear orders' energies, with a classical Monte Carlo", "program": "The DFT code and UppASD 6.0.2", "known_error": "On oxides and fluorides with a U it was mostly too low, and came within a quarter of the measured ordering temperature for 7 of 9 in our first test but only 1 of 11 in a second, where it gave 0.1 to 2 times the measured one, and it was far too high for a ferromagnetic iodide."}, "notes": ["These values belong to the calculated collinear order, which may well not be the real one, and another order would have others.", "The couplings are from the energies of collinear orders, with the relaxed crystal held. 17 runs were made, in cells of up to 40 atoms. The k-meshes have 16 to 36 points.", "The remaining notes are on the crystal's structure and ground state.", "In our tests on five chlorides and bromides, the gap in r²SCAN with a U was up to 1.5 eV too narrow. We have tested no fluoride, whose gap may be several eV too narrow.", "r²SCAN+U can choose the wrong magnetic order, or give one to a crystal that really has none.", "A U can give moments to a compound with one d electron that really has none, as it does the metal SrVO₃, and VO₂, whose ions really pair."], "caution": "The crystal's structure or ground state is in some doubt; see the notes after the results.", "structure": {"cell": {"a": 5.527, "b": 5.71, "c": 9.615, "beta": 123.78}, "sites": [["Na", "2a", 0, 0, 0], ["Na", "4e", 0.2265, 0.0605, 0.7417], ["Ti", "2d", 0.5, 0, 0.5], ["F", "4e", 0.1471, 0.1768, 0.443], ["F", "4e", 0.2563, 0.7202, 0.4246], ["F", "4e", 0.3923, 0.0635, 0.2668]], "relaxed_in": "r²SCAN+U (U = 1.4 eV on Ti)", "starting_structure": "a calculated one from the Materials Project"}, "values": {"curie_temperature_K": null}, "ground_state": {"method": "r²SCAN+U", "program": "dft", "energy_above_hull_meV_per_atom": 0, "magnetic_order": "ferromagnetic", "kind_of_order_is_decided_in_this_method": false}, "notes_on_the_results": {"notes": ["They are fitted to E = −Σ J e·e over pairs of unit vectors, so a positive J favours parallel spins. There are 6 couplings, out to 8.0 Å, which take in those of longer bonds. The fit has no separate term for one bond within that reach, at 7.95 Å, so its coupling is either missing or taken in by others. The fit misses the energies by 0.00 meV per spin, where those energies span 0.04 meV per spin. The spins are Ti 1.0 μB, by the orders' net moments.", "No coupling reaches 0.01 meV, so its spins are as good as free, and there are no values.", "The remaining notes are on the crystal's structure and ground state.", "The magnetic order is undecided, since the lowest states are too close to rank with confidence."]}, "run_times": {"this_property": ["r²SCAN+U single point, 16 runs (spin-polarised): from 8 s to 25 s (both of those: 40 atoms, 16 k-points) on 16 vCPUs, summing to 4.2 min.", "r²SCAN+U single point (20 atoms, 36 k-points, spin-polarised): 25 s on 4 vCPUs (Intel Xeon).", "Together these used 68 vCPU-minutes."]}}